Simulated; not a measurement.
{"formula": "Ba4Sb6O19", "space_group": "I23", "property": "point defect", "of": {"defect": "Si on Sb's site"}, "method": {"name": "HSE06 supercell at one k-point, with the atoms held where r²SCAN left them after a search in PBEsol, and corrected for its size", "program": "VASP 6.6.1, with our DFT code for the band gap and the permittivities, and pydefect 0.10.1 for the correction", "known_error": "Only two deep acceptors' levels were checked, which were 0.06 and 0.13 eV deeper than measured; it binds localised holes less deeply than our study in r²SCAN, by up to 2 eV in the widest gaps."}, "notes": ["Only the nearest neighbours are listed, so longer bonds may be left out.", "The remaining notes are on the crystal's structure and ground state.", "The gap in r²SCAN is typically 20 to 30% too narrow, by our tests."], "caution": "Some of these results are doubtful; see the notes after them.", "values": {"host_band_gap_eV": 2.78, "stable_charges": [0, -1], "further_charges_may_be_stable": true, "transition_levels": [{"charges": "0/-1", "above_valence_band_eV": 1.0, "below_conduction_band_eV": 1.78}]}, "structure": {"cell": {"a": 9.558}, "sites": [["Ba", "8c", 0.1518, 0.1518, 0.1518], ["Sb", "12e", 0.1596, 0.5, 0], ["O", "2a", 0, 0, 0], ["O", "12d", 0.363, 0, 0], ["O", "24f", 0.0179, 0.2907, 0.6575]], "relaxed_in": "r²SCAN", "starting_structure": "a calculated one from the Alexandria database"}, "ground_state": {"method": "r²SCAN", "program": "our DFT code", "energy_above_hull_meV_per_atom": 0, "magnetic_order": "none"}, "notes_on_the_results": {"notes": ["Charges from +1 to −1 were calculated, in a supercell of 58 atoms whose images lie 9.6 Å apart. There, at one k-point, VASP relaxed seven defect structures with PBEsol, and then, with r²SCAN, the best at each charge that the defect held. A relaxation stops, often at its first step in the second functional, once it is predicted to gain under 4 meV more in the first or 8 meV in the second, and that gain is counted. One that runs out of steps may have up to 50 meV left. The size correction (after Kumagai and Oba) uses a static permittivity of 10.2.", "VASP then ran HSE06 on two of the defect's structures and on the perfect cell, with the atoms held. Those are the states that were stable in r²SCAN or might become so, and the hybrid hasn't tested any other charge. The valence-band top is the perfect cell's highest level, moved by r²SCAN's step from its k-point to the true top, and the gap of 2.8 eV is HSE06's by our DFT code. These values leave out spin–orbit coupling, which narrows the ground state's gap by 0.02 eV.", "As the Fermi level rises through the gap, the defect's charge goes from 0 to −1. (0/−1) lies 1.00 eV above the valence-band top and 1.78 eV below the conduction-band bottom. No positive state was found to be stable in the gap (but no starting structure put a second hole into the first one's distortion).", "Counting from the valence-band top, the study from r²SCAN's energies, in the same gap, has (0/−1) at 1.37 eV.", "At a charge of −1, it has 6 O at 1.80 to 1.88 Å, where Sb had 6 O at 1.97 to 2.01 Å. At a charge of 0, with one unpaired electron and 95% of the atoms' spin on one O, it has 6 O at 1.80 to 1.90 Å, where Sb had 6 O at 1.97 to 2.01 Å.", "The study in r²SCAN traps a hole 1.37 eV from the valence-band top, at a charge of 0. Methods can differ by half an eV or more on such a carrier, even on one structure.", "HSE06 often makes so wide a gap too narrow, by a few tenths of an eV or, in the widest, by over 2 eV, so levels may lie further from one edge or both than is given, and one just inside the true gap may be missed."]}, "run_times": {"this_property": ["Our DFT code, HSE06 single point (29 atoms, 3×3×3 k-mesh): 60 s on 16 vCPUs (Intel Xeon).", "Our DFT code, r²SCAN single point with band energies (29 atoms, 4×4×4 k-mesh, bands at 4 k-points): 27 s on 4 vCPUs (Intel Xeon).", "Our DFT code, r²SCAN DFPT Γ-point phonons, permittivity and Born charges with their ground state (29 atoms, 32 k-points, 32-point k-mesh for the field's response in a reduced basis): 14 min on 16 vCPUs (Intel Xeon).", "pydefect, finite-size charge corrections, 12 runs: 2 to 3 s each on 4 vCPUs (AMD EPYC), summing to 30 s.", "Its runs, timed or not, include those on the perfect crystal, and the semilocal search for the defect's structures."]}}